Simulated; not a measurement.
{"step": "Ti(N(CH3)2)* + H* → Ti* + HN(CH3)2*", "face": "γ-TiAl(110)", "about": "Part of a network of reactions for the thermal atomic layer deposition of TiAl on itself. The slab was cut from the crystal at rev-vdW-DF2's lattice (a = 2.808, c = 4.064 Å), and is 8.4 Å thick, with its lowest 57% of atoms held and Al outermost. Its indices are those of the usual four-atom cell, whose a is √2 times that one. In rev-vdW-DF2 it had the lowest surface energy, by only 1 to 3%, of 8 endings of 5 low-index faces that aren't polar, each in its smallest cell, at chemical potentials midway between those of the film's equilibria with its two neighbouring solids. In rev-vdW-DF2's tests of this slab with Cl, CO and an adatom, a finer k-mesh than the energies' moved an energy of adsorption by up to 0.02 eV (1.3%), a wider cell (where the site was the same) by 0.02 eV (1.4%), and more held layers by 0.09 eV (6.0%), where the percentages are of those energies' mean size. The film is taken to be this form of the crystal, though it may grow in another, or be amorphous. The clean slab has no moment in rev-vdW-DF2, but r²SCAN+rVV10 has a magnetic state that is 5 meV an atom lower, which isn't used.", "method": "Plane-wave PAW DFT in our DFT code. rev-vdW-DF2 made the structures and vibrations, from starts that learned potentials proposed, and r²SCAN+rVV10, optB88-vdW and RPBE are single points on those structures. optB88-vdW is close kin to rev-vdW-DF2, so their agreement shows little, and RPBE has no dispersion, so it binds large fragments too weakly. A star marks what is adsorbed. Each fragment is alone in its cell on a clean face, where a film that grows is crowded and rough. Energies are electronic, with no zero-point energy unless they say so. The slab is Al48Ti36, with its lowest 48 atoms held, in a cell of 1.37 nm² by 25 Å, with a dipole correction. Its k-mesh is 2×2 shifted for structures and 3×3 for energies, which are extrapolated from a Gaussian smearing of 0.2 eV. Each energy had a search for lower electronic states. rev-vdW-DF2's also tested for a magnet, and the other methods have spin only where it found one. Wavenumbers are with the slab held still, so by the reduced mass the stretch of a bond to one of its atoms is too low, by up to about half where that atom is much the lighter. Reactants and products are each at their lowest found, and apart, from runs that aren't among those timed here. Atoms count as bonded within 1.22 times the sum of their covalent radii plus 0.1 Å, and hollows of different stacking aren't told apart.", "search": "The learned potential PET-MAD began 18 scans and 40 guesses with the bonds half made, and refined the lowest, which it also tried at 24 other places. Another learned potential climbed from 32 copies of the lowest tops. DFT tried 2 of the lowest paths, and a lower one may exist. Moves between sites and conformers are taken to be faster than the step. One calculator jumped between all these structures, which is the likely cause of any warning on its trajectory's energy.", "known_errors": ["Against 15 barriers of small molecules on Ru, Rh, Ir and NiAl, derived from measurements (three are those of functionals that match molecular beams, one of them RPBE), the mean absolute error was 0.41 eV (46% of the mean size) in rev-vdW-DF2, 0.50 (55%) in r²SCAN+rVV10, 0.35 (39%) in optB88-vdW and 0.16 (18%) in RPBE. On average rev-vdW-DF2 put the 7 from the gas 0.56 eV (77%) too low, the 5 splittings on the surface 0.29 eV (31%) too low and the 3 recombinations 0.28 eV (22%) too high. In rev-vdW-DF2, 29 differences between them of over 0.2 eV (0.87 on average) were 58% off, and 86% had the right sign. So rev-vdW-DF2 missed our pass mark (0.2 eV and 25%, with differences under 50% off and 85% right in sign). RPBE met it. Trends between faces are barely tested. No measured case had a halogen, a precursor or a large ligand, or was on Mo or a silicide.", "In all 26 whole reactions that were checked against tabulated enthalpies (of metal halides, carbonyls and RuO₄), all four methods put the way from the gaseous precursor to the film too far uphill, by a mean 1.6 to 1.9 eV a molecule (47% to 57% of the mean size). Their spread doesn't show this error, and how it's shared among the steps is unknown.", "A random 162 steps were searched again on PET-MAD alone, about three times as hard and from another seed. In rev-vdW-DF2 its top was over 0.1 eV lower (about 14% of a typical barrier) in 24, and that much higher in 11. Only 10 of the lower ones were converged saddles that lead to the products, and those were at most 0.5 eV lower.", "As a test of the program alone, VASP made r²SCAN+rVV10 single points on the same structures for 1099 steps of smaller fragments without spin. Its barriers differed from our DFT code's by a mean 0.004 eV (0.6% of their mean size), and by at most 0.03."], "outcome": "The top is a saddle that was converged on DFT's forces, with a negative curvature along its mode. DFT relaxations from its two sides gave the structures before and after it. Those could stop at 0.05 eV/Å, so either may be a shelf and no true minimum. It's the highest point of a path of several stages, not all of which DFT followed.", "top_above_the_reactants_eV": {"rev-vdW-DF2": 1.4, "r²SCAN+rVV10": 1.48, "optB88-vdW": 1.41, "RPBE": 1.15, "range": "0.33 eV, 24% of their mean size (0.08 eV without RPBE)"}, "reaction_energy_eV": {"rev-vdW-DF2": 0.98, "r²SCAN+rVV10": 1.05, "optB88-vdW": 0.98, "RPBE": 0.7, "range": "0.35 eV, 38% of their mean size (0.07 eV without RPBE)", "signs": "agree"}, "rates": {"about": "By transition-state theory, at kT/h over the highest in free energy of the top and the two sides, with no tunnelling, diffusion or count of equivalent paths. Where two fragments meet, a constant is per site, and is to be multiplied by both coverages. The adsorbate's atoms vibrate harmonically on a rigid slab, with imaginary modes and those under 50 cm⁻¹ raised to that, which understates the entropy of what is loosely bound.", "°C": [200, 300, 400], "forward": {"rev-vdW-DF2_zero_point_change_to_the_top_eV": 0.15, "rev-vdW-DF2_prefactor_over_the_top_at_300_°C_per_s": "2.2e+13", "log10_rate_constant_per_s": {"rev-vdW-DF2": [-3.2, -0.3, 1.7], "r²SCAN+rVV10": [-4.1, -1.1, 1.1], "optB88-vdW": [-3.3, -0.4, 1.7], "RPBE": [-0.6, 1.9, 3.6], "range": [3.5, 3.0, 2.5], "range_without_RPBE": [0.9, 0.8, 0.6]}}, "backward": {"rev-vdW-DF2_zero_point_change_to_the_top_eV": -0.04, "rev-vdW-DF2_prefactor_over_the_top_at_300_°C_per_s": "5.1e+12", "log10_rate_constant_per_s": {"rev-vdW-DF2": [8.7, 9.4, 9.9], "r²SCAN+rVV10": [8.5, 9.3, 9.8], "optB88-vdW": [8.6, 9.4, 9.9], "RPBE": [8.3, 9.1, 9.7], "range": [0.4, 0.3, 0.2], "range_without_RPBE": [0.2, 0.1, 0.1]}}}, "in_rev-vdW-DF2": {"apart": {"Ti(N(CH3)2)*": "Ti to 4 Al and 1 Ti; N to 1 Al", "H*": "H to 1 Al and 2 Ti", "Ti*": "Ti to 4 Al and 1 Ti", "HN(CH3)2*": "N to 1 Al"}, "along_the_path": {"before": {"eV_against_the_top_on_the_structures_mesh": -0.68, "parting_Ti1–N6_Å": 2.26, "forming_N6–H11_Å": 1.03, "bonded": "Ti to 4 Al and 1 Ti"}, "top": {"eV_against_the_top_on_the_structures_mesh": 0.0, "parting_Ti1–N6_Å": 2.93, "forming_N6–H11_Å": 1.03, "bonded": "Ti to 4 Al and 1 Ti; N to 1 Al"}, "after": {"eV_against_the_top_on_the_structures_mesh": -0.08, "parting_Ti1–N6_Å": 3.51, "forming_N6–H11_Å": 1.03, "bonded": "Ti to 4 Al and 1 Ti; N to 1 Al"}}, "at_the_top": {"bonds_to_the_slab_Å": {"Ti1–Ti(s)": [2.42], "Ti1–Al(s)": [2.72, 2.74, 2.75, 2.75], "N6–Al(s)": [2.38]}, "own_bonds_Å": {"C2–N6": 1.47, "N6–C7": 1.48}, "bader_charge_e": 0.42, "bader_charges_e": {"Ti1": 0.52, "C2": 0.28, "N6": -1.11, "C7": 0.3}, "work_function_eV": {"clean": 4.29, "with_it": 3.3}, "d_band_centre_of_the_bonded_atoms_when_clean_eV": 1.13, "moment_of_the_cell_μB": 0.55, "largest_move_of_a_slab_atom_Å": 0.12, "wavenumbers_cm-1": "74i 64 66 91 130 163 176 197 209 235 291 390 840 953 990 1044 1106 1169 1217 1379 1394 1406 1416 1433 1445 1460 2857 2911 2933 2980 3006 3017 3243", "structure_Å": "Ti1 0.00 0.00 1.03; C2 -0.89 -2.02 3.15; H3 -0.18 -1.19 3.31; H4 -0.39 -2.81 2.57; H5 -1.15 -2.41 4.15; N6 -2.07 -1.54 2.42; C7 -2.84 -0.53 3.16; H8 -3.16 -0.91 4.15; H9 -3.72 -0.25 2.57; H10 -2.22 0.37 3.30; H11 -2.68 -2.36 2.24; Ti(s) -0.08 -0.07 -1.39; Al(s) 2.15 1.33 0.03; Al(s) -2.13 1.39 0.00; Al(s) 2.12 -1.43 0.02; Al(s) -2.11 -1.45 0.04"}}, "doubts": ["Some of these results are doubtful; see the notes after them."], "notes_on_the_results": {"doubts": ["Ti(N(CH3)2)* has a moment, but r²SCAN+rVV10 would make the whole slab a magnet. So that method ran without spin, and its energy includes rev-vdW-DF2's change with spin, of -0.01 eV.", "Ti* has a moment, but r²SCAN+rVV10 would make the whole slab a magnet. So that method ran without spin, and its energy includes rev-vdW-DF2's change with spin, of -0.03 eV.", "The top has a moment, but r²SCAN+rVV10 would make the whole slab a magnet. So that method ran without spin, and its energy includes rev-vdW-DF2's change with spin, of -0.03 eV."]}, "run_times": ["a search for a fragment's poses with the learned potential PET-MAD (94 atoms): 498 s on 16 vCPUs (AMD EPYC).", "a search for a step's saddles with the learned potential PET-MAD (95 atoms): 5,020 s on 16 vCPUs (Intel Xeon).", "rev-vdW-DF2 search for a saddle and its ends in our DFT code, with the learned potential PET-MAD choosing the steps, 2 runs (95 atoms): 1,216 to 3,464 s each on 16 vCPUs (Intel Xeon).", "rev-vdW-DF2 relaxation of a slab in our DFT code (84 atoms): 24 s on 16 vCPUs (AMD EPYC).", "rev-vdW-DF2 single point on a slab in our DFT code, with a search for lower electronic states, 4 runs (84 to 95 atoms): 22 to 383 s each on 16 vCPUs (AMD EPYC, Intel Xeon).", "r²SCAN+rVV10 single point on a slab in our DFT code, with a search for lower electronic states, 2 runs (84 to 95 atoms): 85 to 165 s each on 16 vCPUs (AMD EPYC).", "optB88-vdW single point on a slab in our DFT code, with a search for lower electronic states, 2 runs (84 to 95 atoms): 35 to 296 s each on 16 vCPUs (AMD EPYC).", "RPBE single point on a slab in our DFT code, with a search for lower electronic states, 2 runs (84 to 95 atoms): 26 to 711 s each on 16 vCPUs (AMD EPYC, Intel Xeon).", "searches for saddles and their ends with a learned potential, and not DFT (95 atoms): 9 s on one shared H100.", "rev-vdW-DF2 force constants of an adsorbate by finite differences in our DFT code, 2 runs (95 atoms): 798 to 3,516 s each on 16 vCPUs (AMD EPYC, Intel Xeon)."]}